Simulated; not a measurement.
{"formula": "ZrBi", "space_group": "Cmcm", "property": "optical response and colour of a metal", "method": {"name": "r²SCAN", "program": "dft", "known_error": "In our tests on 21 metals, its reflectance near 633 nm missed the measured one by 4 percentage points in the median, but by 19 to 28 in copper, TiN and AuAl₂, and in an earlier test by 38 in VN."}, "notes": ["The spectrum is that of independent particles, without local fields or spin–orbit coupling. The free electrons' damping isn't calculated, but taken as 0.1 eV. The transitions between bands are smeared by 0.1 eV, and their lifetimes, which would smooth peaks and dips, are left out.", "A reflectance is a flat surface's at normal incidence, and the colour is that of its mirror reflection in daylight. They and ε are means over polarisations. The film is free-standing and has that mean ε, and the sunlight is AM1.5G. The sphere is far smaller than the wavelength, and a value for a range is a mean over photon energy. The dip is the lowest clear local minimum from 390 to 750 nm, and its place is only rough.", "The lowest plasmon is taken as the first energy at which ε₁ rises through zero with an ε₂ under 2, or under 5 if that zero is sharp. The strongest peak of energy loss can lie far higher. Over 8 eV ε₁ often grazes zero, so the plasmon can be many eV wide, and another zero could have counted. Its energy hasn't been tested against measurement."], "values": {"unscreened_plasma_energy_of_free_electrons_eV": 2.12, "least_unscreened_plasma_energy_over_polarisations_eV": 1.86, "polarisation_of_plasmon_and_onset": "along c", "lowest_plasmon_eV": 16.61, "interband_onset_eV": null, "reflectance_percent": {"450 nm": 45, "550 nm": 49, "633 nm": 51, "650 nm": 50}, "permittivity_at_633_nm": {"ε1": 7.3, "ε2": 22}, "dip_in_reflectance": {"wavelength_nm": 440, "reflectance_percent": 45}, "interband_ε2": {"0.5 eV": 35, "0.75 eV": 29, "1 eV": 24, "1.25 eV": 25, "1.5 eV": 28, "2 eV": 22, "3 eV": 17, "5 eV": 12}, "colour_CIELAB": {"L*": 76, "a*": 1, "b*": 4, "C*": 4}, "sunlight_absorbed_by_an_opaque_piece_percent": 49, "daylight_through_a_10_nm_film_percent": 23, "width_of_hyperbolic_range_eV": 0.0, "absorption_of_a_small_sphere_in_water_um2_per_um3": {"400 to 700 nm": 12, "700 to 1350 nm": 4.1}, "mean_interband_ε2_from_800_to_2500_nm": 27}, "structure": {"cell": {"a": 3.883, "b": 10.844, "c": 14.461}, "sites": [["Zr", "4c", 0, 0.1122, 0.25], ["Zr", "8f", 0, 0.4287, 0.109], ["Bi", "4c", 0, 0.8261, 0.25], ["Bi", "8f", 0, 0.141, 0.0499]], "relaxed_in": "r²SCAN", "starting_structure": "a measured one from the Crystallography Open Database"}, "ground_state": {"method": "r²SCAN", "program": "dft", "energy_above_hull_meV_per_atom": 0, "magnetic_order": "none"}, "notes_on_the_results": {"notes": ["The free electrons' plasma energy is 2.12 eV (2.1 along a, 1.9 along b and 2.4 along c). The plasmon is given for light polarised along c, where the crystal conducts best. That polarisation's ε₁ first rises through zero at 0.28 eV, but with an ε₂ of 67 that is too damped to count as a plasmon. The lowest zero that is sharp, or has little loss, is the plasmon at 16.61 eV.", "Up to 8 eV, the mean ε₂ of the transitions between bands has a local peak of 28 at 1.5 eV. For light polarised along c, the ε₂ of the transitions between bands is already over 1 at 0.3 eV, the lowest energy that is looked at, so no onset is given. A clear window, in which it stays under 1 just above the plasmon, is looked for only where the plasmon lies under 5 eV.", "At 633 nm, depending on the polarisation, it reflects 46% along a, 54% along b and 51% along c, a contrast of 8 points.", "The absorption of a small sphere of it in water has no strong, clear peak between 0.5 and 5 eV, but rises to 44 μm² per μm³ by 5 eV. The sphere's plasmon needs ε₁ near −3.5 and a small ε₂.", "From 3.56 eV to 3.86 eV, ε₁ is negative for one polarisation and positive for another, and that is the widest of several such stretches. But to count as hyperbolic it has to be larger in size than ε₂ in both, and no such range is 0.05 eV wide. Within that stretch it comes nearest at 3.68 eV, where ε is −0.89 + 15i along a, 2.0 + 17i along b and 3.0 + 19i along c."]}, "run_times": {"this_property": ["r²SCAN single point with independent-particle optics (12 atoms, 192 k-points, 115 empty bands): 40 min on 4 vCPUs (AMD EPYC)."]}}